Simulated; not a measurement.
{"formula": "CsIr2As2", "space_group": "I4/mmm", "property": "electric field gradients and quadrupole couplings", "method": {"name": "r²SCAN", "program": "dft", "known_error": "These runs use's own PAW data, which differ from the ground state's."}, "notes": ["The gradients are for atoms at rest. Vzz is the tensor's principal value of largest size. A coupling is the size of eQVzz/h, for the isotope's tabulated quadrupole moment Q (Stone, IAEA, INDC(NDS)-0833, 2021).", "Spin–orbit coupling is left out, which can move the gradients at and beside Ir. In our tests it moved some heavy elements' by next to nothing, and Bi's in Bi₂Se₃ by over half."], "caution": "Some of these results are doubtful; see the notes after them.", "structure": {"cell": {"a": 4.034, "c": 14.808}, "sites": [["Cs", "2a", 0, 0, 0], ["Ir", "4d", 0, 0.5, 0.25], ["As", "4e", 0, 0, 0.343]], "relaxed_in": "r²SCAN", "starting_structure": "a calculated one from the Materials Project"}, "values": {"sites": {"Cs": {"Vzz_1e21_V_per_m2": -9.41, "asymmetry": 0.0, "isotope": "133Cs", "quadrupole_coupling_size_MHz": 0.781, "highest_NQR_line_MHz": 0.167}, "Ir": {"Vzz_1e21_V_per_m2": 11.4, "asymmetry": 0.0, "Vzz_axis": "along c", "isotope": "191Ir", "quadrupole_coupling_size_MHz": 225, "highest_NQR_line_MHz": 112}, "As": {"Vzz_1e21_V_per_m2": -7.41, "asymmetry": 0.0, "isotope": "75As", "quadrupole_coupling_size_MHz": 55.8, "highest_NQR_line_MHz": 27.9}}}, "ground_state": {"method": "r²SCAN", "program": "dft", "energy_above_hull_meV_per_atom": 0, "magnetic_order": "none"}, "notes_on_the_results": {"notes": ["By Löwdin's projections in the DFT code, Ir's d orbitals hold 8.07 electrons, and dxy + dx²−y² − (dxz + dyz)/2 − dz² is −0.21, with z along the axis of Vzz. These counts move charge from anions to cations, so they compare only between sites with like neighbours, and to about 0.03 electron. A positive imbalance makes Vzz more positive, but uneven p orbitals, which aren't counted, often outweigh it.", "The gradient at Ir is less sure than the known error says.", "At Cs and As, a coarser mesh of k-points may change the gradient by up to a quarter, or by 0.04 × 10²¹ V/m² where it is small."]}, "run_times": {"this_property": ["r²SCAN single point with electric field gradients (5 atoms, 3,200 k-points): 67 s on 4 vCPUs (Intel Xeon).", "r²SCAN single point with electric field gradients on a coarser k-mesh as a check (5 atoms, 1,728 k-points): 15 s on 4 vCPUs (Intel Xeon).", "r²SCAN single point (5 atoms, 800 k-points): 18 s on 4 vCPUs (Intel Xeon).", "Together these used 6.7 vCPU-minutes."]}}